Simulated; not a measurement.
{"formula": "FeAuCl5", "space_group": "P-1", "property": "orbital make-up of the electronic states", "method": {"name": "r²SCAN+U+rVV10 (U = 2.5 eV on Fe), with Löwdin's projections of the states", "program": "our DFT code", "known_error": "In our tests on eleven compounds of Cr to Ni, VASP's U, which acts on other orbitals than our DFT code's, gave the d states 1 to 9 points more of the valence edge, in one made the lowest empty state another band's, and moved the d states' centre up by up to 0.4 eV and the anion's p down by up to 0.6 in the five where those were compared, while another choice of orbitals often changes a share by 10 to 60% of itself."}, "notes": ["Our DFT code projects the states on free atoms' orbitals, made orthogonal by Löwdin's method, and our own script averages over energy, so counts and shares are approximate.", "A shell's centre is the mean energy of the middle 80% of its filled states, over all its element's atoms, and its marks are the means around their 10% and 90% points. Its count includes its share of the bonds, so a formally empty shell has one too.", "Energies are from the Fermi level, and states are counted down to −12 eV, or −17 for Cl 3p. A shell may have gaps between its marks, so its centre is a mean and needn't be a level. Weight in a distant band can pull a mark far out, and the centre too.", "The U lowers the filled states of the shell that it acts on and raises the empty ones, so these figures depend on its size.", "Densities of states are of both spins, and are converged to about 5%, except beside narrow peaks and in dips. Those at the Fermi level are averaged over about 0.1 eV, so beside a steep edge they take in its tail.", "The rest of the states lies in shells that aren't named, such as most elements' outer s, or in no orbital, as between the atoms. Most metals' empty p shells aren't projected on, so their neighbours' counts and shares take in part of that weight.", "These states are calculated without spin–orbit coupling, which would split Au 5d.", "The remaining notes are on the crystal's structure and ground state.", "r²SCAN+U+rVV10 can choose the wrong magnetic order, or give one to a crystal that really has none."], "caution": "The crystal's structure or ground state is in some doubt; see the notes after the results.", "values": {"filled_shells": {"Fe 3d": {"electrons_per_atom": 5.9, "centre_eV": -6.68, "lower_mark_eV": -7.6, "upper_mark_eV": -2.7}, "Au 5d": {"electrons_per_atom": 9.3, "centre_eV": -3.78, "lower_mark_eV": -5.9, "upper_mark_eV": -1.8}, "Cl 3p": {"electrons_per_atom": 5.4, "centre_eV": -3.12, "lower_mark_eV": -5.7, "upper_mark_eV": -1.6}}, "states_at_the_fermi_level_per_eV_per_atom": 0.041, "mean_states_per_eV_per_atom_in_ranges_from_the_fermi_level": {"−1.5 to 0 eV": 0.25, "−0.3 to 0 eV": 0.056, "0 to 0.3 eV": 0.075, "0 to 1.5 eV": 0.56}, "shares_at_the_fermi_level_percent": {"Cl 3p": 52, "Au 5d": 37, "Fe 3d": 5, "the rest": 7}, "states_at_the_fermi_level_per_eV_per_atom_of_its_element": {"Fe 3d": 0.013, "Au 5d": 0.11, "Cl 3p": 0.03}}, "structure": {"cell": {"a": 6.552, "b": 6.91, "c": 8.925, "alpha": 74.87, "beta": 70.07, "gamma": 82.51}, "sites": [["Fe", "2i", 0.4584, 0.1996, 0.2358], ["Au", "1a", 0, 0, 0], ["Au", "1g", 0, 0.5, 0.5], ["Cl", "2i", 0.0379, 0.2848, 0.7569], ["Cl", "2i", 0.1738, 0.7814, 0.8275], ["Cl", "2i", 0.309, 0.935, 0.4057], ["Cl", "2i", 0.3732, 0.4547, 0.3706], ["Cl", "2i", 0.3811, 0.263, 0.0108]], "relaxed_in": "r²SCAN+U+rVV10 (U = 2.5 eV on Fe)", "starting_structure": "a calculated one from the Alexandria database"}, "ground_state": {"method": "r²SCAN+U+rVV10", "program": "our DFT code", "energy_above_hull_meV_per_atom": 84, "magnetic_order": "antiferromagnetic"}, "notes_on_the_results": {"notes": ["Within 1.5 eV of the Fermi level the density of states, per eV and atom and averaged over about 0.1 eV, is highest (1.60) at +1.15 eV. It stays above half of that from +1.02 to +1.48 eV. Unaveraged, it is under 0.002, as in a gap or a very light band, from about −1.27 to −1.07 eV.", "The remaining notes are on the crystal's structure and ground state.", "The crystal's relaxation began in space group C2/c with 14 atoms in the primitive cell, and didn't keep that symmetry.", "The electrons with a U may settle in several states, and this is the lowest that a search found in this cell.", "The crystal comes out as a metal with its U, which suits insulators: a U favours moments, and an order of charges or orbitals that would open a gap can be missed."]}, "run_times": {"this_property": ["Our DFT code, r²SCAN+U+rVV10 single point with density of states, 2 runs (28 atoms, 462-point k-mesh for the density of states, spin-polarised): 8.3 min (140 k-points) and 11 min (60 k-points) on 16 vCPUs (Intel Xeon)."]}}